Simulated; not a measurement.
{"material": "amorphous SiO₂/largely crystalline HfO₂ with an oxide layer of Ho, at 3.6×10¹⁴ cations/cm²", "family": "thinner and thicker dipole layers between amorphous silica and largely crystalline hafnia", "design": {"dopant": "Ho", "codopant": null, "share": 50, "cations": 4}, "added_cations_1e14_per_cm2": {"Ho": 3.63}, "method": "Learned potentials made this structure. NEP89 quenched the two films, and PET-MAD relaxed them, and then, with every mass set to 25 u, melted the middle of the stack at 5000 K, held it at 3200 K for 4.5 ps, cooled it to 1400 K in 9 ps and then to 100 K, and relaxed it. r²SCAN in our DFT code at 500 eV (PAW, Γ point, dipole correction) then relaxed it for up to 12 steps, towards 0.12 eV/Å. Atoms tagged 0 stayed where the potentials put them, and those tagged 2 moved as one body. The undoped stacks' and crystalline oxides' values were calculated beforehand in our DFT code, with the same PAW files. A threshold shift is the vacuum step of a blank, which is the same stack with a layer of HfO₂, less this stack's. The learned potential is poor for open 4f shells, so it melted Y in place of Ho, and only the DFT relaxation tells the two apart. There Ho is trivalent, with its 4f electrons held in the core, so their levels are left out of the gap. The blank's layer has as many cations as this one. What HSE06 adds to the blank is taken from a blank with eight. No cell was tested for whether bonds still join the silica to the hafnia.", "check_against_measurements": "At this dose the method failed its check. With La, Al and Y, mean shifts from the blank were 0.165 V off, where predicting no shift gives 0.166, though the three came out in the measured order. From the stack with no layer, which wasn't the check's zero, they were 0.05 V off. The measured values were interpolated or scaled from other doses, and the other elements and quantities are unchecked at this one. No measured shift was compared for Ho.", "limits": "There is no silicon channel, gate metal or fixed charge, and the layer was put at the interface by hand. The potentials have no explicit long-range electrostatics. PET-MAD's energies favour large dipoles more than r²SCAN's do, so it probably exaggerates differences between layers. The slab's free faces can set its gap. The melt's height is fixed by an assumed volume for each oxide, which the added thickness mostly repeats.", "note": "This is one small glass. Its step scatters from glass to glass by 0.6 to 1.2 V, depending on the layer, so only the mean of many is a prediction. A state's shares are as our DFT code divides it among the atoms, and another division would give other shares.", "caution": "Some of these results are doubtful; see the notes after them.", "zero_of_the_shifts": "The blank only adds HfO₂ to HfO₂, which should shift nothing, yet its vacuum step lies 0.21 ± 0.05 V from that of the stack with no layer, for an unknown cause. So the zero of these shifts is unsure by about that much, and those from the blank were mostly more negative than the measured ones. This layer's mean shift is negative from the blank and positive from the stack with no layer, so the calculation doesn't show which way it moves a threshold.", "threshold_shift_of_all_cells_V": {"mean": -0.063, "standard_error": 0.062, "cells": 128, "mean_from_the_stack_with_no_layer": 0.15}, "r2SCAN": {"vacuum_step_hafnia_less_silica_eV": -2.413, "slab_gap_eV": 3.726, "highest_filled_state_shares": {"O": 0.96, "Si": 0.04, "Hf": 0.0, "Ho": 0.01}, "lowest_empty_state_shares": {"O": 0.41, "Si": 0.0, "Hf": 0.59, "Ho": 0.0}, "threshold_shift_V": 1.142, "largest_force_left_eV_per_angstrom": 0.119, "dopants": {"Ho": {"effective_coordination_number": 4.85, "oxygen_bond_angstrom": 2.227, "share_of_its_oxygens_on_Si": 0.53, "share_of_its_oxygens_on_Hf": 0.65}}, "Si_O_Si_bridges": 41, "oxygens_on_one_Si": 14, "O_O_bonds": 0}, "structure_from_the_learned_potentials": {"cell_angstrom": [10.5, 10.5, 28.0], "elements": "O O Si Si O O O O O Si O O O Si Si Si O O Si O Si O O Si O Si O Si O O O O O O O Si Si O Si O Si Si Si O O O Si Si O Si O O O O Si O O Si O O O O O O Si O O O O O Si O Hf O O O O Hf Hf Hf O O O O O Hf O Hf O Hf O O O O Hf Hf O O Hf O O O Hf Hf Hf O O O O Hf O O Hf O O Hf Hf O O O O O O O O Hf O Hf O O O O Hf O O O Hf Hf O Hf O O Hf O O O O O Ho Ho O Ho O Ho", "tags": "0101110001010011111010110011101101100000001000010100000110111011010100112212122211112121211122221212111212221122211211221221111211121221222112121111111111", "positions_angstrom": [[4.548, 9.423, 6.269], [9.904, 3.549, 9.29], [1.286, 8.733, 8.878], [0.624, 2.566, 9.738], [5.693, 6.081, 13.891], [3.755, 0.771, 10.715], [8.358, 1.677, 8.439], [8.595, 7.397, 7.732], [8.01, 4.345, 7.544], [4.626, 6.579, 10.278], [7.079, 8.586, 5.779], [0.146, 1.462, 10.822], [4.397, 6.359, 8.656], [4.321, 5.8, 7.159], [7.588, 6.391, 11.21], [0.974, 0.928, 14.063], [8.951, 8.875, 9.786], [3.151, 3.443, 12.616], [0.324, 5.697, 15.639], [0.946, 1.65, 8.421], [9.362, 7.433, 9.144], [2.76, 8.645, 8.19], [5.957, 1.365, 9.659], [3.549, 2.576, 13.903], [8.089, 6.135, 5.553], [7.242, 4.876, 6.2], [7.666, 7.905, 11.828], [4.405, 1.856, 9.744], [4.667, 1.447, 13.919], [6.336, 0.711, 5.297], [6.146, 6.036, 10.581], [4.536, 8.087, 10.83], [6.229, 2.314, 7.336], [7.91, 5.46, 12.478], [3.764, 3.713, 15.118], [0.662, 1.818, 6.81], [0.393, 9.435, 6.203], [3.767, 2.085, 8.271], [6.037, 2.273, 5.739], [2.039, 2.406, 6.234], [8.977, 3.139, 8.008], [6.831, 1.205, 8.337], [0.539, 10.496, 11.374], [0.237, 0.528, 5.904], [6.647, 10.227, 7.716], [4.456, 2.57, 5.598], [3.451, 2.866, 6.854], [8.339, 9.273, 11.243], [1.895, 8.942, 5.761], [3.186, 4.021, 11.083], [9.952, 2.892, 6.725], [6.951, 3.549, 5.227], [3.434, 4.455, 7.136], [9.718, 8.455, 5.61], [8.378, 7.651, 6.145], [4.463, 3.34, 10.385], [1.819, 3.502, 10.338], [3.227, 8.516, 6.616], [9.71, 9.774, 12.05], [9.43, 5.451, 16.479], [9.984, 1.537, 14.079], [3.613, 6.975, 6.289], [7.442, 4.342, 14.741], [3.485, 5.609, 11.021], [6.135, 9.835, 6.219], [8.76, 6.266, 10.089], [0.512, 7.299, 9.054], [1.516, 0.315, 12.654], [0.296, 9.447, 7.816], [5.799, 5.492, 6.593], [7.332, 5.77, 13.98], [1.283, 9.545, 10.293], [1.422, 0.102, 21.243], [5.257, 8.856, 20.764], [6.647, 7.092, 19.078], [0.054, 0.106, 22.716], [1.272, 7.048, 19.166], [9.26, 1.851, 22.343], [1.422, 7.102, 21.242], [9.26, 8.85, 22.346], [1.724, 8.503, 17.197], [6.176, 5.765, 16.803], [6.158, 9.029, 16.796], [6.853, 10.16, 14.313], [5.302, 7.105, 22.722], [10.122, 5.116, 18.621], [8.114, 0.101, 22.772], [5.465, 5.395, 18.643], [2.534, 1.852, 20.959], [2.662, 6.722, 17.769], [2.897, 2.219, 17.817], [5.589, 1.481, 17.037], [0.055, 7.104, 22.716], [8.114, 3.602, 22.77], [4.007, 8.85, 22.347], [6.671, 7.102, 21.248], [8.016, 7.019, 14.745], [0.007, 5.358, 20.759], [5.395, 0.061, 15.458], [7.782, 1.852, 20.96], [6.446, 0.262, 19.146], [9.086, 0.718, 18.625], [4.751, 5.496, 15.458], [1.422, 3.602, 21.242], [5.447, 8.91, 18.646], [8.114, 7.101, 22.773], [5.303, 0.104, 22.721], [7.783, 5.353, 20.959], [0.665, 4.353, 14.842], [4.495, 1.482, 18.702], [7.785, 8.851, 20.96], [5.303, 3.604, 22.722], [4.006, 5.351, 22.348], [1.248, 5.318, 17.058], [1.065, 3.688, 19.149], [4.007, 1.85, 22.349], [7.566, 1.844, 18.104], [6.221, 3.478, 19.003], [0.008, 8.856, 20.759], [5.256, 5.356, 20.765], [4.227, 7.202, 18.767], [0.054, 3.603, 22.714], [2.862, 3.603, 22.77], [3.919, 10.154, 18.534], [3.78, 9.517, 14.888], [0.234, 1.798, 18.643], [3.776, 4.901, 17.545], [6.672, 0.101, 21.249], [8.122, 1.545, 16.223], [8.975, 3.436, 18.429], [3.347, 6.881, 15.772], [2.862, 0.101, 22.771], [2.091, 8.576, 15.277], [0.007, 1.857, 20.757], [2.536, 8.852, 20.956], [1.095, 0.03, 19.1], [9.258, 5.352, 22.344], [6.671, 3.602, 21.248], [5.256, 1.857, 20.764], [2.125, 3.409, 16.491], [9.362, 7.003, 18.618], [2.861, 7.102, 22.769], [0.049, 8.761, 18.519], [2.534, 5.352, 20.958], [0.8, 10.109, 15.009], [0.71, 7.079, 14.958], [2.144, 1.966, 14.624], [9.362, 9.028, 16.911], [7.913, 7.292, 16.879], [5.137, 9.952, 11.704], [7.179, 10.336, 11.294], [8.858, 10.258, 15.106], [0.422, 2.42, 16.721], [9.172, 3.251, 15.308]]}, "structure_after_r2SCAN": {"cell_angstrom": [10.5, 10.5, 28.0], "elements": "O O Si Si O O O O O Si O O O Si Si Si O O Si O Si O O Si O Si O Si O O O O O O O Si Si O Si O Si Si Si O O O Si Si O Si O O O O Si O O Si O O O O O O Si O O O O O Si O Hf O O O O Hf Hf Hf O O O O O Hf O Hf O Hf O O O O Hf Hf O O Hf O O O Hf Hf Hf O O O O Hf O O Hf O O Hf Hf O O O O O O O O Hf O Hf O O O O Hf O O O Hf Hf O Hf O O Hf O O O O O Ho Ho O Ho O Ho", "tags": "0101110001010011111010110011101101100000001000010100000110111011010100112212122211112121211122221212111212221122211211221221111211121221222112121111111111", "positions_angstrom": [[4.548, 9.423, 6.269], [9.891, 3.535, 9.302], [1.286, 8.733, 8.878], [0.591, 2.531, 9.745], [5.494, 5.594, 13.76], [3.748, 0.686, 10.662], [8.358, 1.677, 8.439], [8.595, 7.397, 7.732], [8.01, 4.345, 7.544], [4.589, 6.52, 10.286], [7.079, 8.586, 5.779], [0.083, 1.416, 10.815], [4.397, 6.359, 8.656], [4.321, 5.8, 7.159], [7.587, 6.279, 11.164], [0.818, 0.641, 14.049], [8.909, 8.811, 9.787], [3.07, 3.252, 12.626], [0.074, 5.313, 15.534], [0.946, 1.65, 8.421], [9.363, 7.388, 9.135], [2.76, 8.645, 8.19], [5.973, 1.364, 9.662], [3.395, 2.263, 13.845], [8.089, 6.135, 5.553], [7.242, 4.876, 6.2], [7.749, 7.747, 11.871], [4.409, 1.799, 9.732], [4.464, 1.076, 13.799], [6.336, 0.711, 5.297], [6.13, 6.027, 10.531], [4.449, 8.001, 10.902], [6.229, 2.314, 7.336], [7.804, 5.218, 12.353], [3.644, 3.327, 15.112], [0.662, 1.818, 6.81], [0.393, 9.435, 6.203], [3.767, 2.085, 8.271], [6.037, 2.273, 5.739], [2.039, 2.406, 6.234], [8.977, 3.139, 8.008], [6.831, 1.205, 8.337], [0.444, 10.439, 11.345], [0.237, 0.528, 5.904], [6.647, 10.227, 7.716], [4.456, 2.57, 5.598], [3.451, 2.866, 6.854], [8.267, 9.155, 11.231], [1.895, 8.942, 5.761], [3.16, 3.92, 11.108], [9.952, 2.892, 6.725], [6.951, 3.549, 5.227], [3.434, 4.455, 7.136], [9.718, 8.455, 5.61], [8.378, 7.651, 6.145], [4.45, 3.255, 10.438], [1.79, 3.442, 10.362], [3.227, 8.516, 6.616], [9.617, 9.716, 12.038], [9.173, 5.047, 16.364], [9.82, 1.223, 14.048], [3.613, 6.975, 6.289], [7.331, 3.911, 14.533], [3.475, 5.512, 11.044], [6.135, 9.835, 6.219], [8.769, 6.191, 10.051], [0.512, 7.299, 9.054], [1.432, 0.174, 12.629], [0.296, 9.447, 7.816], [5.799, 5.492, 6.593], [7.151, 5.352, 13.836], [1.241, 9.513, 10.296], [1.098, -0.316, 21.133], [4.933, 8.439, 20.654], [6.36, 6.671, 18.977], [-0.27, -0.312, 22.606], [0.966, 6.642, 19.054], [8.935, 1.434, 22.233], [1.097, 6.684, 21.132], [8.935, 8.433, 22.236], [1.434, 8.13, 17.086], [5.919, 5.354, 16.698], [5.918, 8.598, 16.692], [6.614, 9.774, 14.183], [4.978, 6.687, 22.612], [9.854, 4.739, 18.488], [7.79, -0.316, 22.661], [5.174, 4.984, 18.525], [2.21, 1.434, 20.849], [2.372, 6.363, 17.665], [2.681, 1.835, 17.747], [5.383, 1.076, 16.918], [-0.269, 6.687, 22.606], [7.79, 3.185, 22.66], [3.682, 8.433, 22.237], [6.347, 6.685, 21.138], [7.741, 6.609, 14.662], [-0.317, 4.94, 20.648], [5.184, -0.349, 15.369], [7.458, 1.435, 20.85], [6.178, -0.163, 19.04], [8.837, 0.257, 18.505], [4.514, 5.157, 15.335], [1.098, 3.185, 21.132], [5.184, 8.49, 18.534], [7.789, 6.684, 22.662], [4.978, -0.314, 22.61], [7.459, 4.936, 20.849], [0.461, 3.962, 14.773], [4.271, 1.071, 18.583], [7.461, 8.434, 20.85], [4.979, 3.186, 22.612], [3.682, 4.934, 22.238], [0.971, 4.952, 16.975], [0.778, 3.294, 19.037], [3.683, 1.433, 22.239], [7.337, 1.407, 17.972], [5.925, 3.056, 18.899], [-0.317, 8.439, 20.649], [4.932, 4.939, 20.654], [3.95, 6.806, 18.656], [-0.27, 3.186, 22.604], [2.537, 3.185, 22.66], [3.681, 9.749, 18.366], [3.541, 9.155, 14.845], [-0.027, 1.393, 18.53], [3.471, 4.527, 17.467], [6.347, -0.316, 21.138], [7.923, 1.104, 16.103], [8.714, 3.006, 18.256], [3.1, 6.526, 15.675], [2.538, -0.316, 22.66], [1.852, 8.2, 15.172], [-0.317, 1.439, 20.647], [2.211, 8.435, 20.846], [0.826, -0.377, 18.99], [8.934, 4.934, 22.234], [6.346, 3.185, 21.138], [4.931, 1.44, 20.654], [1.932, 3.052, 16.435], [9.08, 6.624, 18.465], [2.537, 6.684, 22.659], [-0.257, 8.399, 18.364], [2.21, 4.935, 20.848], [0.611, 9.768, 14.908], [0.459, 6.704, 14.875], [1.992, 1.672, 14.617], [9.096, 8.65, 16.724], [7.642, 6.918, 16.741], [5.026, 9.876, 11.754], [7.056, 10.156, 11.292], [8.658, 9.901, 14.915], [0.235, 2.016, 16.64], [8.984, 2.853, 15.267]]}, "notes_on_the_results": {"known_limit": "Where our DFT code holds a lanthanide's 4f shell in the core, it uses pslibrary's PAW files with an added f projector. That projector was set by agreement with VASP, so a repeat in VASP isn't wholly independent. "}, "run_times": ["melt and quench of 2 cells with the learned potential PET-MAD, 64 runs (154 atoms): 1,901 to 5,498 s each on 4 vCPUs (AMD EPYC, Intel Xeon).", "r²SCAN relaxation in our DFT code, 128 runs (154 atoms): 103 to 530 s each on 16 vCPUs (AMD EPYC, Intel Xeon).", "HSE06 single point in our DFT code, 4 runs (154 atoms): 610 to 1,066 s each on 16 vCPUs (AMD EPYC, Intel Xeon)."]}